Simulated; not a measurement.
{"formula": "ZrZnGa6", "space_group": "Cmmm", "property": "magnetic ground state among collinear orders", "method": {"name": "r²SCAN", "program": "dft", "known_error": "On metals with no moment on V to Ni or in an f shell in our tests, it told rightly whether a magnet has a net moment or is an antiferromagnet in 4 of 7, gave moments to 7 of 18 that have no magnetic order, and made weak magnets' moments several times too large. Its competing phases and elements may have used any of our builds. Put on one zero, their energies agreed within 0.13 meV per atom in nine of ten, but about one magnetic run in fifty ended in another state."}, "notes": ["The moments are spins alone, and a site's is that within a sphere whose radius is about 0.4 of its atom's shortest bond."], "caution": "Some of these results are doubtful; see the notes after them.", "structure": {"cell": {"a": 6.06, "b": 9.351, "c": 4.897}, "sites": [["Zr", "2a", 0, 0, 0], ["Zn", "2b", 0.5, 0, 0], ["Ga", "4e", 0.25, 0.25, 0], ["Ga", "4h", 0.2952, 0, 0.5], ["Ga", "4j", 0, 0.2052, 0.5]], "relaxed_in": "r²SCAN", "starting_structure": "a calculated one from the Alexandria database"}, "values": {"magnetic_order": "antiferromagnetic", "kind_of_order_is_decided_in_this_method": false, "net_moment_μB_per_formula_unit": 0.0, "site_moments_μB": {"Zr": [0.16, -0.16]}, "list_of_orders": [{"order": "spins opposed in half of the Zr–Zr pairs at 5.59 Å and none at 6.04 Å", "energy_meV_per_magnetic_atom": -1.4}, {"order": "the ground state's order (spins opposed in all of the Zr–Zr pairs at 5.59 Å and none at 6.04 Å)", "energy_meV_per_magnetic_atom": -0.6}, {"order": "parallel spins", "energy_meV_per_magnetic_atom": 0}, {"order": "spins opposed in half of the Zr–Zr pairs at 5.59 Å and all at 6.04 Å", "energy_meV_per_magnetic_atom": 1.1}]}, "ground_state": {"method": "r²SCAN", "program": "dft", "energy_above_hull_meV_per_atom": 137}, "notes_on_the_results": {"notes": ["By their coarse meshes of k-points, the list's energies can be several meV off.", "The magnetic order is undecided, since the lowest states are too close to rank with confidence. One of them has a net moment of 0.3 μB per formula unit, and the values are for another. Spins are parallel out to 4.90 Å, and opposed in all of the Zr–Zr pairs at 5.57 Å and in none at 6.06 Å. The spins form alternating (010) layers, 4.7 Å apart. DFT often gives a metal weak moments that the real one lacks, so this one's may not be real.", "This is the lowest state found from nine collinear starts. The list's distances and energies, per Zr, are from rougher runs with fewer k-points, on the structure relaxed from parallel spins. With the two compared states relaxed and with the full k-points, this state lies 2.0 meV per Zr below parallel spins. The order that is lowest in the list ends 0.2 meV per Zr above this one. The list leaves out the state without moments, which lies at +14.0."]}}